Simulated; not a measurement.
{"formula": "VMn2Rh", "space_group": "P4/mmm", "property": "magnetic ground state among collinear orders", "method": {"name": "r²SCAN", "program": "dft", "known_error": "On metals of V to Ni other than oxides and halides in our tests, it told rightly whether a magnet has a net moment or is an antiferromagnet in 82 of 96, made strong magnets' net moments 14% too large on average, and gave moments to 13 of 22 that have no magnetic order. Its competing phases and elements may have used any of our builds. Put on one zero, their energies agreed within 0.13 meV per atom in nine of ten, but about one magnetic run in fifty ended in another state."}, "notes": ["The moments are spins alone, and a site's is that within a sphere whose radius is about 0.4 of its atom's shortest bond.", "The polarisation is averaged over about 0.1 eV.", "Moments that are too large can reverse the polarisation's sign, as they do in iron.", "In our tests r²SCAN made most magnetic metals' net moments too large, a few by over half. A weak moment can be several times too large, and even a large one may not be real.", "r²SCAN's large moments on Mn made several metals' volumes over 5% too large in our tests."], "caution": "Some of these results are doubtful; see the notes after them.", "values": {"magnetic_order": "ferrimagnetic", "kind_of_order_is_decided_in_this_method": true, "net_moment_μB_per_formula_unit": 4.25, "magnetisation_T": 0.9, "site_moments_μB": {"V": -2.34, "Mn": 3.4, "Rh": 0.35}, "spin_polarisation_at_fermi_level_percent": 23, "list_of_orders": [{"order": "the ground state's order (spins opposed in all of the Mn–V pairs at 2.61 Å, none of the Mn–Mn pairs at 2.99 Å and none of the V–V pairs at 3.07 Å)", "energy_meV_per_magnetic_atom": 0}, {"order": "spins opposed in 3/4 of the Mn–V pairs at 2.61 Å, half of the Mn–Mn pairs at 2.99 Å and none of the V–V pairs at 3.07 Å", "energy_meV_per_magnetic_atom": 287}, {"order": "spins opposed in half of the Mn–V pairs at 2.61 Å, half of the Mn–Mn pairs at 2.99 Å and all of the V–V pairs at 3.07 Å (1.9 μB on V)", "energy_meV_per_magnetic_atom": 383}]}, "structure": {"cell": {"a": 4.23, "c": 3.071}, "sites": [["V", "1a", 0, 0, 0], ["Mn", "2e", 0, 0.5, 0.5], ["Rh", "1c", 0.5, 0.5, 0]], "relaxed_in": "r²SCAN", "starting_structure": "a calculated one from the Alexandria database"}, "ground_state": {"method": "r²SCAN", "program": "dft", "energy_above_hull_meV_per_atom": 0}, "notes_on_the_results": {"notes": ["By their coarse meshes of k-points, the list's energies can be several meV off.", "Spins are opposed in all of the Mn–V pairs at 2.61 Å and in none of the Mn–Mn pairs at 2.99 Å.", "This is the lowest state found from ten collinear starts. The list's distances and energies, per V or Mn atom, are from rougher runs with fewer k-points, on the structure relaxed from parallel spins. Some spins of a parallel start turned over by themselves, so there is no relaxed parallel state to compare with. The list leaves out further states, from +385 up."]}}